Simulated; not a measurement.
{"formula": "Ca2AsAt", "space_group": "R-3m", "property": "effective masses", "method": {"name": "r²SCAN+rVV10 without spin–orbit coupling or phonons, as the bare bands' conductivity masses, averaged over each edge's carriers at 300 K", "program": "The DFT code and BoltzTraP2 26.3.1", "known_error": "Without spin–orbit coupling, masses in compounds of Tl, Pb, Bi, Po or At can be far off, and in our tests on two lead chalcogenides were about four times the measured ones or more."}, "notes": ["A carrier's mass is the harmonic mean over directions.", "The distance to the next band is the least at one k-point, among the states within 0.1 eV of the edge.", "Spin–orbit coupling on its heavy atoms can change the masses markedly.", "Spin–orbit coupling splits a degenerate valence top, and can make the holes' density-of-states mass lighter.", "Coordinates of k are in the reciprocal axes of the conventional cell.", "The remaining notes are on the crystal's structure and ground state.", "Nearly all the compounds of At from which the hull is built are copies of like elements' compounds, so a missing competing phase is likelier than usual.", "Spin–orbit coupling, left out unless a result names it, is strong in At. In our r²SCAN tests it raised four astatides' formation energies by 0.2 eV per At atom, lowered KAtF₄'s by as much, and narrowed the astatides' gaps by up to 0.9 eV.", "The gap in r²SCAN+rVV10 is typically 20 to 30% too narrow, by our tests.", "With spin–orbit coupling a gap in r²SCAN+rVV10 is usually too narrow, so it needn't be nearer the real one than the gap without."], "values": {"electron_mass_mₑ": 0.47, "electron_masses_by_direction_mₑ": {"in the ab plane": 0.45, "along c": 0.52}, "electron_density_of_states_mass_mₑ": 1.2, "effective_density_of_conduction_states_at_300_K_per_cm3": 3.1e+19, "conduction_bottom_at": "zone-boundary point k = (0, 0.5, 1)", "distance_to_the_next_conduction_band_eV": 1.01, "hole_mass_mₑ": 1.5, "hole_masses_by_direction_mₑ": {"in the ab plane": 1.3, "along c": 2.1}, "hole_density_of_states_mass_mₑ": 2.2, "effective_density_of_valence_states_at_300_K_per_cm3": 8.2e+19, "valence_top_at": "Γ", "distance_to_the_next_valence_band_eV": 0.0}, "structure": {"cell": {"a": 4.397, "c": 22.649}, "sites": [["Ca", "6c", 0, 0, 0.2703], ["As", "3a", 0, 0, 0], ["At", "3b", 0, 0, 0.5]], "relaxed_in": "r²SCAN+rVV10", "starting_structure": "a guess, made by putting other elements into another crystal's structure, with its cell estimated from like compounds, by learned potentials and a fit to DFT's volumes"}, "ground_state": {"method": "r²SCAN+rVV10", "program": "dft", "energy_above_hull_meV_per_atom": 0, "magnetic_order": "none"}, "notes_on_the_results": {"notes": ["Two bands meet at the valence top, to within 5 meV."]}, "run_times": {"this_property": ["r²SCAN+rVV10 single point with band energies, 4 runs (4 atoms, 81 k-points): from 15 s (bands at 58 k-points) to 26 s (bands at 236 k-points) on 4 vCPUs (Intel Xeon), summing to 84 s.", "r²SCAN+rVV10 single point with band energies, 2 runs (4 atoms, 81 k-points, bands at 320 k-points): 12 to 13 s each on 16 vCPUs (Intel Xeon).", "BoltzTraP2, band interpolation and Boltzmann transport (4 atoms, 4 bands, 639 irreducible k-points): 27 s on 4 vCPUs (AMD EPYC).", "Together these used 14 vCPU-minutes."]}}